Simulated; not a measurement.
{"formula": "BaFeSi4O10", "space_group": "P4/ncc", "property": "the elastic constants, and the bulk, shear and Young's moduli", "method": {"name": "small strains, starting from the crystal as relaxed in PBE+U (U = 3.5 eV on Fe)", "program": "our DFT code", "run_in": "PBE+U", "as_run": ["Our DFT code strained the relaxed crystal, in PBE+U."], "by_quantity": ["bulk modulus: PBE+U, Hill's mean"], "in_general": "The cell is strained slightly along each independent direction, its atoms are relaxed, and the elastic constants are read from the stresses, in the ground state's own method and magnetic order. The moduli are Hill's means for a dense polycrystal at 0 K. They say how a perfect crystal gives at first, and nothing of when it yields or breaks. Our DFT code, VASP or ABINIT gives the forces and stresses, and our own scripts fit the constants to them. Outside our DFT code they also relax the atoms, and they correct VASP's stress for its cutoff."}, "notes": ["Our DFT code strained the relaxed crystal, in PBE+U."], "structure": {"origin_choice": 2, "cell": {"a": 7.612, "c": 16.442}, "sites": [["Ba", "4b", 0.75, 0.25, 0], ["Fe", "4c", 0.25, 0.25, 0.0945], ["Si", "16g", 0.0153, 0.069, 0.3448], ["O", "8f", 0.5313, 0.4687, 0.25], ["O", "16g", 0.0033, 0.2178, 0.8625], ["O", "16g", 0.0196, 0.1173, 0.0915]], "relaxed_in": "PBE+U (U = 3.5 eV on Fe)", "starting_structure": "a measured one from the Crystallography Open Database"}, "values": {"bulk_modulus_in_GPa": 81, "shear_modulus_in_GPa": 27, "Young's_modulus_in_GPa": 73}, "notes_on_the_results": {"notes": ["Elastic constants in GPa (atoms relaxed under strains of about 1%, x along a and y in the plane of a and b): C₁₁ = 160, C₁₂ = 79.2, C₁₃ = 51.4, C₃₃ = 89.4, C₄₄ = 16.1, C₆₆ = 41.8.", "A polycrystal, by Hill's mean: bulk modulus 80.8 GPa, shear modulus 27.1 GPa, Young's modulus 73.2 GPa, Poisson's ratio 0.35."]}, "run_times": {"this_calculation": ["Our DFT code, PBE+U relaxation in a fixed cell for the elastic constants, 5 runs (64 atoms, 18 k-points, spin-polarised): from 29 s (3 steps) to 1.9 min (7 steps) on 16 vCPUs (AMD EPYC), summing to 5.7 min."]}}